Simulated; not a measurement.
{"formula": "AgSnO(AsO4)", "space_group": "C2/c", "property": "infrared spectrum", "method": {"name": "r²SCAN, from the harmonic vibrations at Γ and the Born charges", "program": "dft", "known_error": "In our tests of r²SCAN on 200 measured infrared and Raman lines of 41 crystals, half of the frequencies were within 1.6% and nine in ten within 7%, soft ones worst, but no intensity was compared with a measurement."}, "notes": ["By symmetry, the optical modes are 9Ag + 12Bg, seen in Raman spectra alone; and 11Au + 13Bu, seen in infrared spectra alone.", "Only a few kinds of bond are examined in naming a mode's motion, so it may also stretch others.", "The lines are at their harmonic, transverse frequencies. Stability away from Γ wasn't calculated. Intensities are areas, averaged over directions and for a mole of the formula as it's written. A relative one has the largest as 100, and is null where symmetry forbids the line. Brackets give the direction of the field that is absorbed. Only the main shares of the kinetic energy are given.", "The values leave out spin–orbit coupling.", "The remaining notes are on the crystal's structure and ground state.", "r²SCAN puts Cu's and Ag's filled d levels too high, so such a compound's gap is typically 0.8 to 1.5 eV too narrow, and can close."], "caution": "Some of these results are doubtful; see the notes after them.", "structure": {"cell": {"a": 6.998, "b": 9.05, "c": 7.32, "beta": 114.95}, "sites": [["Ag", "4e", 0, 0.3321, 0.25], ["Sn", "4a", 0, 0, 0], ["As", "4e", 0, 0.6819, 0.25], ["O", "4e", 0, 0.0788, 0.25], ["O", "8f", 0.1032, 0.2114, 0.6235], ["O", "8f", 0.1838, 0.4315, 0.9159]], "relaxed_in": "r²SCAN", "starting_structure": "a calculated one from the Alexandria database"}, "values": {"infrared_active_lines": 24, "strongest_line_cm-1": 763, "its_intensity_km_per_mol": 988, "total_intensity_km_per_mol": 4840, "highest_polar_longitudinal_frequency_cm-1": 878, "lines": [{"frequency_cm-1": 45, "symmetry": "Bg", "relative_intensity": null, "raman_active": true, "kinetic_energy": "Ag 90%"}, {"frequency_cm-1": 51, "symmetry": "Bg", "relative_intensity": null, "raman_active": true, "kinetic_energy": "O 57%, Ag 26%, As 17%"}, {"frequency_cm-1": 52, "symmetry": "Bu (⊥ b)", "relative_intensity": 1, "raman_active": false, "kinetic_energy": "Ag 69%, Sn 17%"}, {"frequency_cm-1": 92, "symmetry": "Bg", "relative_intensity": null, "raman_active": true, "kinetic_energy": "Ag 79%, O 19%"}, {"frequency_cm-1": 94, "symmetry": "Bu (⊥ b)", "relative_intensity": 1, "raman_active": false, "kinetic_energy": "Ag 68%"}, {"frequency_cm-1": 110, "symmetry": "Ag", "relative_intensity": null, "raman_active": true, "kinetic_energy": "Ag 68%, O 20%"}, {"frequency_cm-1": 120, "symmetry": "Au (∥ b)", "relative_intensity": 0, "raman_active": false, "kinetic_energy": "Sn 54%, O 24%, Ag 16%"}, {"frequency_cm-1": 120, "symmetry": "Bu (⊥ b)", "relative_intensity": 2, "raman_active": false, "kinetic_energy": "Sn 48%, O 45%"}, {"frequency_cm-1": 134, "symmetry": "Bg", "relative_intensity": null, "raman_active": true, "kinetic_energy": "O 79%, As 18%"}, {"frequency_cm-1": 151, "symmetry": "Au (∥ b)", "relative_intensity": 0, "raman_active": false, "kinetic_energy": "Ag 46%, Sn 29%, O 21%"}, {"frequency_cm-1": 170, "symmetry": "Ag", "relative_intensity": null, "raman_active": true, "kinetic_energy": "O 47%, Ag 30%, As 23%"}, {"frequency_cm-1": 171, "symmetry": "Bu (⊥ b)", "relative_intensity": 0, "raman_active": false, "kinetic_energy": "O 54%, Sn 27%, As 19%"}, {"frequency_cm-1": 174, "symmetry": "Bu (⊥ b)", "relative_intensity": 16, "raman_active": false, "kinetic_energy": "Sn 47%, O 40%"}, {"frequency_cm-1": 192, "symmetry": "Bg", "relative_intensity": null, "raman_active": true, "kinetic_energy": "As 63%, O 35%", "motion": "shifts AsO₄ groups"}, {"frequency_cm-1": 211, "symmetry": "Au (∥ b)", "relative_intensity": 19, "raman_active": false, "kinetic_energy": "O 60%, Sn 35%"}, {"frequency_cm-1": 219, "symmetry": "Bu (⊥ b)", "relative_intensity": 7, "raman_active": false, "kinetic_energy": "O 42%, Sn 32%, As 25%"}, {"frequency_cm-1": 224, "symmetry": "Bu (⊥ b)", "relative_intensity": 39, "raman_active": false, "kinetic_energy": "O 78%, Sn 22%"}, {"frequency_cm-1": 234, "symmetry": "Bg", "relative_intensity": null, "raman_active": true, "kinetic_energy": "O 84%, As 16%"}, {"frequency_cm-1": 243, "symmetry": "Ag", "relative_intensity": null, "raman_active": true, "kinetic_energy": "O 75%, As 25%", "motion": "turns AsO₄ groups"}, {"frequency_cm-1": 261, "symmetry": "Au (∥ b)", "relative_intensity": 2, "raman_active": false, "kinetic_energy": "Sn 50%, O 36%"}, {"frequency_cm-1": 262, "symmetry": "Au (∥ b)", "relative_intensity": 11, "raman_active": false, "kinetic_energy": "Sn 52%, O 33%"}, {"frequency_cm-1": 274, "symmetry": "Bu (⊥ b)", "relative_intensity": 9, "raman_active": false, "kinetic_energy": "O 82%"}, {"frequency_cm-1": 278, "symmetry": "Bg", "relative_intensity": null, "raman_active": true, "kinetic_energy": "O 93%", "motion": "turns AsO₄ groups"}, {"frequency_cm-1": 297, "symmetry": "Ag", "relative_intensity": null, "raman_active": true, "kinetic_energy": "O 99%", "motion": "bends AsO₄ groups"}, {"frequency_cm-1": 336, "symmetry": "Au (∥ b)", "relative_intensity": 13, "raman_active": false, "kinetic_energy": "O 91%", "motion": "bends AsO₄ groups"}, {"frequency_cm-1": 374, "symmetry": "Bu (⊥ b)", "relative_intensity": 17, "raman_active": false, "kinetic_energy": "O 71%, As 21%", "motion": "bends AsO₄ groups"}, {"frequency_cm-1": 377, "symmetry": "Ag", "relative_intensity": null, "raman_active": true, "kinetic_energy": "O 96%", "motion": "bends AsO₄ groups"}, {"frequency_cm-1": 400, "symmetry": "Bg", "relative_intensity": null, "raman_active": true, "kinetic_energy": "O 78%, As 22%", "motion": "bends AsO₄ groups"}, {"frequency_cm-1": 402, "symmetry": "Au (∥ b)", "relative_intensity": 1, "raman_active": false, "kinetic_energy": "O 70%, As 20%", "motion": "bends AsO₄ groups"}, {"frequency_cm-1": 406, "symmetry": "Ag", "relative_intensity": null, "raman_active": true, "kinetic_energy": "O 85%, As 15%", "motion": "bends AsO₄ groups"}, {"frequency_cm-1": 418, "symmetry": "Au (∥ b)", "relative_intensity": 35, "raman_active": false, "kinetic_energy": "O 78%, Sn 21%", "motion": "bends AsO₄ groups"}, {"frequency_cm-1": 458, "symmetry": "Bg", "relative_intensity": null, "raman_active": true, "kinetic_energy": "O 87%", "motion": "bends AsO₄ groups"}, {"frequency_cm-1": 463, "symmetry": "Bu (⊥ b)", "relative_intensity": 23, "raman_active": false, "kinetic_energy": "O 73%, As 18%", "motion": "bends AsO₄ groups"}, {"frequency_cm-1": 471, "symmetry": "Ag", "relative_intensity": null, "raman_active": true, "kinetic_energy": "O 97%"}, {"frequency_cm-1": 487, "symmetry": "Au (∥ b)", "relative_intensity": 7, "raman_active": false, "kinetic_energy": "O 86%"}, {"frequency_cm-1": 687, "symmetry": "Bg", "relative_intensity": null, "raman_active": true, "kinetic_energy": "O 93%", "motion": "stretches Sn–O"}, {"frequency_cm-1": 763, "symmetry": "Bu (⊥ b)", "relative_intensity": 100, "raman_active": false, "kinetic_energy": "O 87%", "motion": "stretches Sn–O"}, {"frequency_cm-1": 773, "symmetry": "Bg", "relative_intensity": null, "raman_active": true, "kinetic_energy": "O 82%, As 18%", "motion": "stretches As–O antisymmetrically"}, {"frequency_cm-1": 784, "symmetry": "Ag", "relative_intensity": null, "raman_active": true, "kinetic_energy": "O 82%, As 18%", "motion": "stretches As–O antisymmetrically"}, {"frequency_cm-1": 793, "symmetry": "Bu (⊥ b)", "relative_intensity": 67, "raman_active": false, "kinetic_energy": "O 84%", "motion": "stretches As–O antisymmetrically"}, {"frequency_cm-1": 796, "symmetry": "Au (∥ b)", "relative_intensity": 86, "raman_active": false, "kinetic_energy": "O 83%, As 17%", "motion": "stretches As–O antisymmetrically"}, {"frequency_cm-1": 813, "symmetry": "Bu (⊥ b)", "relative_intensity": 30, "raman_active": false, "kinetic_energy": "O 86%", "motion": "stretches As–O antisymmetrically"}, {"frequency_cm-1": 848, "symmetry": "Au (∥ b)", "relative_intensity": 4, "raman_active": false, "kinetic_energy": "O 97%", "motion": "stretches As–O"}, {"frequency_cm-1": 852, "symmetry": "Ag", "relative_intensity": null, "raman_active": true, "kinetic_energy": "O 100%", "motion": "stretches As–O symmetrically"}, {"frequency_cm-1": 876, "symmetry": "Bg", "relative_intensity": null, "raman_active": true, "kinetic_energy": "O 89%", "motion": "stretches As–O antisymmetrically"}]}, "ground_state": {"method": "r²SCAN", "program": "dft", "energy_above_hull_meV_per_atom": 2, "magnetic_order": "none"}, "notes_on_the_results": {"notes": ["The second strongest line, at 796 cm⁻¹, is 86% as strong as the strongest, so a small error could make them change places.", "The Born charges, as means over directions and each element's atoms, are 1.34 for Ag, 4.43 for Sn, 3.69 for As and −1.89 for O. A line's dipole needn't follow from the mean Born charges, since their principal values run from −3.05 to −1.19 for O."]}, "run_times": {"this_property": ["r²SCAN DFPT Γ-point phonons, permittivity and Born charges with their ground state (16 atoms, 120 k-points, further k-points of its own for the field's response): 1.8 min on 16 vCPUs (AMD EPYC)."]}}